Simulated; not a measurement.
{"property": "migration barrier of a dopant or an impurity", "host": "SiGe", "host_structure": "ordered zinc-blende", "guest": "P", "defect": "interstitial P", "charge": -1, "unpaired_electrons": 0, "choice_of_charge": "A rough first look in r²SCAN tried the charges +3, +1, 0 and −1. This one was taken as the lowest of those over part of the gap. It needn't be the stable one at a given Fermi level.", "definition": "The highest point of the lowest path that was found on which the guest can travel without end in at least one direction, counted from the defect's lowest form (a form is a relaxed local minimum), at a fixed charge and spin. As for diffusion in equilibrium, the path needn't pass through that form, though a guest that starts there has to get out of it first. The guest may take a host atom's site while that atom stays beside it (within 3.3 Å for the lowest form, unless the path has a lower one, and about 4.7 Å on the way, or 0.3 Å more in the larger cell). It leaves out the energy to form the defect, and any trapping at others.", "method": "Plane-wave PAW DFT in our DFT code, on the host's r²SCAN lattice, with the supercell fixed and all atoms free. Forms were relaxed from many starts and joined by climbing-image elastic bands, in r²SCAN at 420 eV, in 64 sites with 2×2×2 k-points. The search then went on from its low forms and hops in 216 sites with one mean-value k-point. In all it took 105 relaxations and 74 bands in r²SCAN. r²SCAN's barrier is from single points on the deciding structures, at 520 eV with 2×2×2 k-points. HSE06's adds to each of those the change from r²SCAN to HSE06 in the 64-site cell, where both relaxed the forms and the bands. HSE06 had no search of its own. The barrier has no spin polarisation. Single points at 420 eV, with the searches' k-points, then tested the lowest form and the highest saddle against r²SCAN's triplet and, if that lay under 2.5 eV above, against a start with opposite spins. Warnings about magnetism can come from those. A charged cell has a uniform background, and no correction, which would nearly cancel in a barrier. There is no zero-point, thermal, spin–orbit or added dispersion term.", "known_errors": "Against measured barriers of interstitials, r²SCAN missed 13 in covalent semiconductors, mostly silicon, by 0.11 eV on average (at worst 0.75 too low); 5 of H, Li and He in TiO₂, SnO₂ and In₂O₃ by 0.42 eV on average (at worst 1.15 too low); and 10 loosely measured ones, most in nitrides, by 0.43 eV on average (at worst 1.15 too low). HSE06 did about as well. None was of a halogen or in HfO₂, ZrO₂ or Al₂O₃, and a measured barrier can include trapping or be along a harder direction. The search can miss a lower form or path. A second one, with other random starts and twice the effort, moved 3 of 97 barriers by over 0.1 eV. VASP, on the same structures, came within 0.02 eV of 18 r²SCAN barriers of closed-shell defects in hosts with a gap, on average, and 0.11 at worst.", "migration_barrier_eV": {"r2SCAN": 0.67, "HSE06": 0.71}, "r2SCAN_barrier_is_for_travel": "in all three dimensions", "directions": {"about": "These are r²SCAN's as relaxed, and those by extent count from form A. Directions and planes are in the conventional cell, and stand for their equivalents, which together may span more dimensions than one path does. All but the lowest had a lighter search, and so are upper bounds.", "r2SCAN_barriers_by_extent_of_travel_eV": {"in all three dimensions": 0.71}}, "path": {"about": "Structures and energies here are r²SCAN's as relaxed, before the final single points, and energies count from form A. A letter stands for all of a form's copies by symmetry, and a hop may be taken either way. Up to five of the lowest forms are listed, with those on the path. Other atoms than those named may lie well off their sites.", "forms": {"A": {"r2SCAN_energy_eV": 0.0, "is": "P between the sites. Nearest to the guest are 1 Si at 2.14 Å, 1 Ge at 2.26 Å and 1 Si at 2.47 Å."}, "B": {"r2SCAN_energy_eV": 0.12, "is": "P between the sites. Nearest to the guest are 1 Si at 2.19 Å and 2 Ge at 2.29 to 2.32 Å."}, "C": {"r2SCAN_energy_eV": 0.82, "is": "P 0.6 Å from a site of Ge, with a displaced Ge atom 3.1 Å from it. Nearest to the guest are 4 Si at 2.22 to 2.37 Å."}, "D": {"r2SCAN_energy_eV": 0.84, "is": "P 0.5 Å from a site of Ge, with a displaced Ge atom 2.4 Å from it. Nearest to the guest are 3 Si at 2.24 to 2.38 Å and 1 Ge at 2.38 Å."}, "E": {"r2SCAN_energy_eV": 1.13, "is": "P 0.3 Å from a site of Ge, with a displaced Ge atom 2.3 Å from it. Nearest to the guest are 3 Si at 2.27 to 2.34 Å and 1 Ge at 2.33 Å."}}, "hops": [{"hop": 1, "between": ["A", "A"], "largest_moves": "Ge by 1.1 Å and P by 0.7 Å", "r2SCAN_energies_along_it_eV": [0.03, 0.15, 0.65, 0.23, 0.09, 0.03]}, {"hop": 2, "between": ["A", "B"], "largest_moves": "Si by 0.9 Å, P by 0.8 Å and Si by 0.7 Å", "r2SCAN_energies_along_it_eV": [0.03, 0.13, 0.37, 0.19, 0.1]}, {"hop": 3, "between": ["B", "B"], "largest_moves": "Si by 1.6 Å", "r2SCAN_energies_along_it_eV": [0.09, 0.18, 0.44, 0.71, 0.4, 0.17, 0.09], "is_the_highest": true}, {"hop": 4, "between": ["A", "A"], "largest_moves": "P by 1.4 Å", "r2SCAN_energies_along_it_eV": [0.0, 0.06, 0.17, 0.09, 0.03]}, {"hop": 5, "between": ["A", "A"], "largest_moves": "P by 0.9 Å", "r2SCAN_energies_along_it_eV": [0.03, 0.06, 0.11, 0.07, 0.03]}], "a_sequence_of_hops_that_repeats": [1, 2, 3, 2, 4, 5], "at_the_highest_saddle": "Nearest to the guest are 1 Si at 2.13 Å and 2 Ge at 2.30 to 2.31 Å."}, "r2SCAN_as_relaxed_by_sites_in_the_supercell_eV": {"64": 0.78, "216": 0.71, "64, for the larger cell's form and saddle": 0.78}, "structures": {"about": "The cells are the host's r²SCAN ones. The atoms are those within 4.5 Å of the guest, in Å from it, as r²SCAN relaxed them. The saddle needn't lie beside the lowest form.", "space_group": "F-43m (216)", "conventional_cell_ang": [[5.545, 0.0, 0.0], [0.0, 5.545, 0.0], [0.0, 0.0, 5.545]], "supercell_ang": [[0.0, 0.0, 16.635], [16.635, 0.0, 0.0], [0.0, 16.635, 0.0]], "lowest_form": ["P 0.00 0.00 0.00", "Si -0.34 0.90 1.92", "Ge 1.93 -1.17 -0.12", "Si 0.02 -2.18 -1.17", "Ge -1.58 2.23 0.35", "Ge -1.40 -0.77 -2.54", "Si -2.73 0.65 -1.09", "Si 2.95 0.61 -1.24", "Ge 1.36 1.97 -2.44", "Si -0.03 3.40 -1.07", "Ge -1.49 -0.73 3.17", "Ge -1.36 -3.51 0.27", "Si -2.75 -2.10 1.65", "Si -0.01 0.62 -3.89", "Ge 1.37 2.06 3.07", "Si 2.87 -2.23 1.72", "Ge -4.15 -0.73 0.27"], "highest_saddle": ["P 0.00 0.00 0.00", "Si 2.03 0.47 0.47", "Ge -0.62 -0.94 2.01", "Ge -0.60 2.02 -0.95", "Si -1.83 -2.35 0.53", "Si -1.82 0.54 -2.36", "Ge 2.88 -1.02 -1.07", "Si 1.11 -2.19 -2.21", "Ge -3.12 -0.88 -0.89", "Ge -0.30 -3.60 -0.85", "Ge -0.29 -0.83 -3.62", "Si -1.80 0.57 3.36", "Si -1.80 3.38 0.55", "Ge 2.68 2.04 2.01", "Si 1.10 -2.16 3.18", "Si 1.11 3.20 -2.18", "Ge -3.13 1.92 1.91"]}, "warnings_in_any_run_including_those_set_aside": {"cutoff_below_recommended": "The cutoff of 420 eV is below the recommended 500 eV.", "lost_moment": "An atom or the cell lost its initial magnetic moment.", "neb_end_point": "The last end point has a residual force of 0.1 eV/Å, so the barrier from this end point is underestimated."}, "run_times": ["a first look at one charge, with several r²SCAN relaxations side by side, in our DFT code (65 atoms): 592 s on 16 vCPUs (AMD EPYC).", "a stretch of the search, which is many r²SCAN relaxations and elastic bands, in our DFT code, 6 runs (65 to 217 atoms): 1,422 to 7,071 s each on 16 vCPUs (AMD EPYC).", "r²SCAN single point, in our DFT code, 2 runs (65 atoms): 44 to 63 s each on 16 vCPUs (AMD EPYC).", "r²SCAN single point, at the higher cutoff and on the finer mesh, in our DFT code, 4 runs (217 atoms): 330 to 373 s each on 16 vCPUs (AMD EPYC).", "relaxations in r²SCAN and then in HSE06, in our DFT code, 2 runs (65 atoms): 216 to 244 s each on 16 vCPUs (AMD EPYC).", "elastic bands in r²SCAN and then in HSE06, with their ends' relaxations, in our DFT code, 2 runs (65 atoms): 745 to 1,122 s each on 16 vCPUs (AMD EPYC).", "HSE06 single point, in our DFT code (65 atoms): 148 s on 16 vCPUs (AMD EPYC).", "r²SCAN single points that test a closed shell against spin-polarised states, in our DFT code (217 atoms): 854 s on 16 vCPUs (AMD EPYC).", "r²SCAN and HSE06 single points that test a closed shell against spin-polarised states, in our DFT code, 2 runs (65 atoms): 1,012 to 1,038 s each on 16 vCPUs (AMD EPYC)."]}